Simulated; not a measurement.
{"formula": "K2Te", "space_group": "Fm-3m", "property": "point defect", "of": {"defect": "Co on K's site"}, "method": {"name": "r²SCAN+rVV10 supercell at one k-point, searched from several starting structures in PBEsol, corrected for its size, and set against HSE06's band edges", "program": "VASP 6.6.1, with our DFT code for the band edges and the permittivity, and pydefect 0.10.1 for the correction", "known_error": "Twenty-nine levels of Ti to Cu, nearly all in tetrahedral semiconductors, were 0.2 eV from measured ones on average, but both in gaps of over 3.5 eV were 0.8 too high; formation energies were 0.5 eV off for Schottky and Frenkel pairs, nearly all in halides, and a like calculation of neutral oxygen vacancies was 0.8 eV off."}, "notes": ["Charges from +4 to −2 were calculated, in a supercell of 48 atoms whose images lie 14.1 Å apart. There, at one mean-value k-point, away from Γ, VASP relaxed 42 defect structures with PBEsol, and then, with r²SCAN+rVV10, the best at each charge that the defect held. A relaxation stops, often at its first step in the second functional, once it is predicted to gain under 4 meV more in the first or 8 meV in the second, and that gain is counted. One that runs out of steps may have up to 50 meV left. The size correction (after Kumagai and Oba) uses a static permittivity of 5.4.", "Only the nearest neighbours are listed, so longer bonds may be left out.", "The remaining notes are on the crystal's structure and ground state.", "The gap in r²SCAN+rVV10 is typically 20 to 30% too narrow, by our tests.", "With spin–orbit coupling a gap in r²SCAN+rVV10 is usually too narrow, so it needn't be nearer the real one than the gap without."], "caution": "Some of these results are doubtful; see the notes after them.", "structure": {"cell": {"a": 8.12}, "sites": [["K", "8c", 0.25, 0.25, 0.25], ["Te", "4a", 0, 0, 0]], "relaxed_in": "r²SCAN+rVV10", "starting_structure": "a measured one from the Crystallography Open Database"}, "values": {"stable_charges": null, "transition_levels": null, "formation_energy_with_fermi_level_at_valence_band_top_eV": null, "formation_energy_with_fermi_level_in_mid_gap_eV": null}, "ground_state": {"method": "r²SCAN+rVV10", "program": "our DFT code", "energy_above_hull_meV_per_atom": 0, "magnetic_order": "none"}, "notes_on_the_results": {"notes": ["The band edges are HSE06's, by our DFT code, 3.0 eV apart. Aligned by the mean electrostatic potential, HSE06's valence-band top lies 0.28 eV below r²SCAN+rVV10's, and its conduction-band bottom 0.20 eV above r²SCAN+rVV10's, whose gap is 2.52 eV with the supercell's settings. These values leave out spin–orbit coupling, which narrows the ground state's gap by 0.21 eV. Unless it is said below, a deep level stays put while those edges move, so its depth changes by that edge's shift.", "The defect's levels aren't settled, since at a charge of −2 a run didn't finish or didn't settle.", "The study goes on without counting those runs of the defect, so none of the numbers below is settled. As the Fermi level rises through the gap, the defect's charge goes from +1 to 0. (+1/0) lies 1.41 eV above the valence-band top and 1.58 eV below the conduction-band bottom.", "At a charge of +1, with three unpaired electrons and 93% of the atoms' spin on one Co, it has 4 Te at 2.82 Å and 6 K at 4.14 Å, where K had 4 Te at 3.52 Å and 6 K at 4.06 Å, and 4 Te atoms have moved 0.7 Å towards the defect's site. At a charge of 0, with two unpaired electrons and 99% of the atoms' spin on one Co, it has 2 Te at 2.54 Å and 5 K at 3.07 to 4.19 Å, where K had 4 Te at 3.52 Å and 6 K at 4.06 Å (of which 1 K is now 5.25 Å away and 2 Te are now 4.83 to 4.86 Å away), and lies 1.5 Å off the site.", "Formation energy, not settled: 2.24 eV with the Fermi level in mid-gap (0.83 eV at the valence-band top and 2.24 eV at the conduction-band bottom), under the conditions of growth that favour the defect most, with chemical potentials, counted from the elements at 0 K, of 0.00 eV for Co and −1.43 eV for K, in equilibrium with elemental Co and solid K₅Te₃ from the Materials Project.", "At a charge of +1 the defect can capture an electron from the conduction-band bottom, which frees 1.58 eV. Its luminescence isn't settled, since its levels aren't, so these numbers are only for information. The atoms then rearrange, by 22.5 amu^½ Å in mass-weighted distance, and give 0.93 eV to phonons, so the emission peaks at 0.65 eV. Of that relaxation, 0.19 eV is the correction for the cell's size, mostly for the ions' polarisation beyond it. The motion and its forces are only those within the cell. An atom moves by 1.5 Å or more, so that distance is too long if a like site lies nearer. By the forces that set off that motion, the phonons' mean energy is 6 meV, and so the Huang–Rhys factor is 158. That makes the band 0.18 eV wide at half its height in the cold, and 0.52 eV at 300 K. The two states' parabolas cross 0.11 eV up, which is the classical barrier to capture without light. Any error in HSE06's gap passes into these energies.", "At a charge of +4 and −2 at least one starting structure didn't settle, or rearranged the whole cell, and is left out. Where Co has a partly filled d or f shell, its levels are less sure, since r²SCAN misplaces such a shell.", "Another form of this crystal is 1 meV per atom lower, so this one may be unstable to a distortion that this supercell can't hold."]}, "run_times": {"this_property": ["Our DFT code, r²SCAN single point, 2 runs (3 atoms): 4 s (4×4×4 k-mesh) and 4 s (7×7×7 k-mesh) on 4 vCPUs (AMD EPYC).", "Our DFT code, r²SCAN single point with band energies, 2 runs (3 atoms, 4×4×4 k-mesh): 3 s (bands at 12 k-points) and 4 s (bands at 33 k-points) on 4 vCPUs (AMD EPYC).", "Our DFT code, HSE06 single point with band energies (3 atoms, 4×4×4 k-mesh, bands at 1 k-point): 10 s on 16 vCPUs (AMD EPYC).", "Our DFT code, r²SCAN single point with band energies (3 atoms, 5×5×5 k-mesh, bands at 4 k-points): 5 s on 4 vCPUs (AMD EPYC).", "Our DFT code, r²SCAN DFPT Γ-point phonons, permittivity and Born charges with their ground state (3 atoms, 5×5×5 k-mesh, further k-points of its own for the field's response): 17 s on 4 vCPUs (AMD EPYC).", "pydefect, finite-size charge corrections, 40 runs: 2 to 3 s each on 4 vCPUs, summing to 81 s.", "Its runs, timed or not, include those on the perfect crystal, and any on an element, but not those behind its hull of competing phases."]}}